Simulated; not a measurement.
{"formula": "BaB2Se6", "space_group": "Cmce", "property": "dielectric response", "method": {"name": "r²SCAN perturbation theory, at 0 K", "program": "dft", "known_error": "In our tests against measurements, in r²SCAN, electronic permittivities of main-group and closed-shell compounds were typically 4% too high (65 crystals)."}, "notes": ["The indices and the reflectance, at normal incidence, hold well below the gap and above the vibrations, and the polarisability is by Clausius and Mossotti's relation. A single permittivity is a mean over directions, and the single index and the reflectance follow from the mean electronic permittivity. The principal indices are listed lowest first, and the birefringence is their spread.", "Tensors have x along a and y in the plane of a and b, and a Born tensor is that of the atom at its site's listed position, with a row for each direction of the field. An element's sites are numbered in the structure's order.", "The listed frequencies are harmonic, at Γ and transverse, with each degenerate set given once. Stability away from Γ wasn't calculated.", "The remaining notes are on the crystal's structure and ground state.", "The gap in r²SCAN is typically 20 to 30% too narrow, by our tests."], "caution": "Some of these results are doubtful; see the notes after them.", "structure": {"cell": {"a": 11.398, "b": 7.715, "c": 10.515}, "sites": [["Ba", "4a", 0, 0, 0], ["B", "8d", 0.3867, 0, 0], ["Se", "8f", 0, 0.0993, 0.3634], ["Se", "16g", 0.208, 0.1853, 0.5921]], "relaxed_in": "r²SCAN", "starting_structure": "a measured one from the Crystallography Open Database"}, "values": {"static_permittivity": null, "electronic_permittivity": 5.66, "ionic_permittivity": null, "refractive_index": 2.38, "principal_refractive_indices": [2.253, 2.38, 2.498], "birefringence": 0.245, "reflectance_below_the_gap": 0.167, "electronic_polarisability_Å3_per_formula_unit": 33.6, "static_permittivity_tensor": null, "electronic_permittivity_tensor": [[6.24, 0, 0], [0, 5.67, 0], [0, 0, 5.07]], "born_charges_e": [{"site": "Ba", "mean": 2.91, "tensor": [[3.2, 0, 0], [0, 3.44, -0.31], [0, 0.03, 2.11]]}, {"site": "B", "mean": 1.32, "tensor": [[1.81, 0, 0], [0, 1.47, -0.83], [0, -0.06, 0.67]]}, {"site": "Se1", "mean": -1.4, "tensor": [[-1.76, 0, 0], [0, -1.35, -0.27], [0, 0.18, -1.1]]}, {"site": "Se2", "mean": -0.69, "tensor": [[-0.83, 0.2, -0.21], [0.15, -0.92, -0.42], [-0.11, -0.17, -0.31]]}], "infrared_active_frequencies_cm-1": [1, 13, 22, 40, 55, 59, 66, 81, 85, 91, 133, 142, 145, 165, 169, 219, 554, 573, 574, 631, 633], "permittivity_that_each_adds": null, "other_optical_frequencies_cm-1": [25, 39, 85, 87, 87, 89, 97, 105, 106, 136, 142, 144, 171, 175, 186, 189, 221, 239, 240, 277, 280, 280, 283, 540, 543, 553, 637, 640, 643, 645], "highest_polar_longitudinal_frequency_cm-1": 648}, "ground_state": {"method": "r²SCAN", "program": "dft", "energy_above_hull_meV_per_atom": 4, "magnetic_order": "none"}, "notes_on_the_results": {"notes": ["The static permittivity is too unsure to count as a result. A polar vibration, at 1 cm⁻¹, is too near zero to tell whether the crystal would distort, since for such a vibration a real frequency under 20 cm⁻¹ can't be told from an imaginary one. As calculated, the static permittivity would be 18.0 along a, 288 along b and 24.5 along c, with a mean of 110. The polar vibrations' mean frequency, weighted by what each adds and taken over inverse squares, is only roughly 1 cm⁻¹.", "The lowest optical vibration's kinetic energy is 59% Ba and 40% Se, and the highest one's 94% B.", "The structure's symmetry forbids piezoelectricity."]}, "run_times": {"this_property": ["r²SCAN DFPT Γ-point phonons, permittivity and Born charges with their ground state (18 atoms, 32 k-points, further k-points of its own for the field's response): 1.8 min on 16 vCPUs (AMD EPYC).", "r²SCAN DFPT Γ-point phonons with their ground state (18 atoms, 144 k-points): 2.5 min on 16 vCPUs (AMD EPYC).", "Together these used 68 vCPU-minutes."]}}